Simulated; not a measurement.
{"material": "amorphous SiO₂/largely crystalline HfO₂ with an oxide layer of 75% Ga and 25% Nd", "family": "dipole layers between amorphous silica and largely crystalline hafnia", "design": {"dopant": "Ga", "codopant": "Nd", "share": 25}, "added_cations_1e14_per_cm2": {"Ga": 5.44, "Nd": 1.81}, "method": "Learned potentials made this structure. NEP89 quenched the two films, and PET-MAD relaxed them, and then, with every mass set to 25 u, melted the middle of the stack at 5000 K, held it at 3200 K for 4.5 ps, cooled it to 1400 K in 9 ps and then to 100 K, and relaxed it. r²SCAN in our DFT code at 500 eV (PAW, Γ point, dipole correction) then relaxed it for up to 12 steps, towards 0.12 eV/Å. Atoms tagged 0 stayed where the potentials put them, and those tagged 2 moved as one body. The undoped stacks' and crystalline oxides' values were calculated beforehand in our DFT code, with the same PAW files. A threshold shift is the vacuum step of a blank, which is the same stack with a layer of HfO₂, less this stack's. The learned potential is poor for open 4f shells, so it melted La in place of Nd, and only the DFT relaxation tells the two apart. There Nd is trivalent, with its 4f electrons held in the core, so their levels are left out of the gap.", "check_against_measurements": "This method missed its check: for six elements, differences between mean shifts were 0.32 V off, where 0.25 was allowed and predicting no change gives 0.44. That supports a large change's direction, and not its size. The other quantities are unchecked. No measured shift was compared for Ga. No measured shift was compared for Nd.", "limits": "There is no silicon channel, gate metal or fixed charge, and the layer was put at the interface by hand. The potentials have no explicit long-range electrostatics. PET-MAD's energies favour large dipoles more than r²SCAN's do, so it probably exaggerates differences between layers. The slab's free faces can set its gap. The melt's height is fixed by an assumed volume for each oxide, which the added thickness mostly repeats.", "note": "This is one small glass. Its step scatters from glass to glass by 0.6 to 1.2 V, depending on the layer, so only the mean of many is a prediction. A state's shares are as our DFT code divides it among the atoms, and another division would give other shares.", "caution": "Some of these results are doubtful; see the notes after them.", "zero_of_the_shifts": "The blank only adds HfO₂ to HfO₂, which should shift nothing, yet its vacuum step lies 0.26 ± 0.05 V from that of the stack with no layer, for an unknown cause. So the zero of these shifts is unsure by about that much, and those from the blank were mostly more negative than the measured ones. This layer's mean shift is negative from the blank and positive from the stack with no layer, so the calculation doesn't show which way it moves a threshold.", "threshold_shift_of_all_cells_V": {"mean": -0.177, "standard_error": 0.075, "cells": 128, "mean_from_the_stack_with_no_layer": 0.088}, "r2SCAN": {"vacuum_step_hafnia_less_silica_eV": -1.477, "slab_gap_eV": 3.91, "highest_filled_state_shares": {"O": 0.94, "Si": 0.0, "Hf": 0.05, "Ga": 0.0, "Nd": 0.0}, "lowest_empty_state_shares": {"O": 0.54, "Si": 0.02, "Hf": 0.25, "Ga": 0.16, "Nd": 0.03}, "threshold_shift_V": 0.423, "largest_force_left_eV_per_angstrom": 0.092, "dopants": {"Ga": {"effective_coordination_number": 4.22, "oxygen_bond_angstrom": 1.876, "share_of_its_oxygens_on_Si": 0.24, "share_of_its_oxygens_on_Hf": 0.65}, "Nd": {"effective_coordination_number": 5.88, "oxygen_bond_angstrom": 2.444, "share_of_its_oxygens_on_Si": 0.58, "share_of_its_oxygens_on_Hf": 0.67}}, "Si_O_Si_bridges": 43, "oxygens_on_one_Si": 10, "O_O_bonds": 0}, "structure_from_the_learned_potentials": {"cell_angstrom": [10.5, 10.5, 29.0], "elements": "O Si O O O Si Si Si Si O O Si O O Si O O Si O O O Si O O O O O Si Si Si O O O O O Si O Si O Si O O O Si Si O O O Si Si O O Si O Si O O O O O O Si O O Si O O O O O O Si Hf O O Hf O Hf O Hf O O Hf O Hf O O O O O Hf Hf Hf O O Hf O O O Hf O Hf O Hf O O O O Hf Hf Hf Hf O Hf O O O Hf O O O O O Hf O Hf O O O O Hf O O O O Hf O O O O O Hf O O O Ga Ga O O Ga O Ga Nd O O Ga O Nd Ga O O O O O", "tags": "00010110100001111010110111100011010001011100000110011110100001100101011122221121112222111111222122112222111122111222211221212211111221112122221111111111111111111111", "positions_angstrom": [[9.705, 2.914, 5.386], [5.353, 4.503, 6.797], [2.316, 9.972, 5.91], [6.107, 3.68, 10.725], [0.91, 6.389, 7.726], [8.89, 7.833, 12.077], [5.518, 8.879, 10.849], [0.956, 6.766, 6.127], [2.65, 8.775, 13.93], [6.154, 0.969, 7.992], [7.594, 1.298, 5.824], [10.492, 2.656, 8.536], [0.578, 3.699, 7.441], [6.756, 8.611, 9.85], [4.816, 2.648, 11.099], [1.684, 7.468, 10.025], [2.347, 10.013, 10.138], [9.18, 1.547, 6.162], [5.256, 10.384, 10.383], [6.654, 5.392, 6.417], [0.871, 3.361, 11.794], [2.646, 8.537, 10.746], [1.204, 1.643, 8.914], [10.367, 10.428, 10.467], [5.201, 6.263, 13.515], [5.414, 2.199, 12.511], [8.54, 9.432, 11.962], [7.882, 5.614, 7.423], [3.874, 9.891, 6.447], [2.011, 6.292, 8.912], [1.694, 9.945, 14.491], [6.444, 6.146, 10.155], [5.508, 2.968, 6.28], [2.245, 5.306, 12.757], [10.183, 0.298, 5.813], [0.75, 9.684, 6.376], [4.953, 0.424, 5.744], [7.542, 7.251, 9.643], [9.308, 1.839, 7.761], [2.134, 4.341, 11.429], [10.15, 0.398, 13.283], [3.526, 3.563, 11.43], [0.666, 5.363, 5.304], [6.073, 1.426, 6.426], [3.725, 6.947, 6.609], [9.153, 5.271, 6.578], [5.13, 4.514, 8.418], [2.0, 4.984, 9.898], [9.765, 3.213, 11.429], [10.303, 4.247, 6.119], [4.221, 5.457, 6.152], [9.847, 3.415, 9.805], [1.043, 0.07, 9.363], [8.978, 1.772, 11.583], [6.314, 4.679, 9.499], [3.804, 10.355, 8.011], [8.99, 4.228, 12.43], [2.442, 7.147, 5.673], [4.506, 8.368, 6.372], [0.769, 9.697, 8.009], [0.193, 8.203, 5.91], [6.205, 7.577, 13.544], [5.817, 8.678, 12.41], [7.91, 7.113, 8.073], [4.909, 0.551, 8.961], [2.507, 8.674, 12.343], [7.689, 4.542, 8.644], [4.417, 1.957, 9.673], [3.37, 6.848, 8.206], [4.174, 8.065, 10.487], [8.838, 7.19, 10.575], [9.515, 0.241, 11.825], [0.957, 6.521, 23.258], [0.949, 2.518, 21.689], [0.957, 5.044, 21.874], [4.455, 1.267, 23.27], [8.297, 8.838, 17.716], [0.772, 7.48, 19.557], [2.707, 5.37, 23.69], [9.907, 10.07, 18.185], [9.378, 1.318, 19.099], [9.468, 6.429, 19.403], [6.205, 3.93, 22.164], [6.207, 0.118, 23.696], [0.954, 1.263, 23.269], [7.953, 10.297, 21.875], [4.051, 0.55, 19.171], [0.854, 8.682, 18.047], [2.733, 8.564, 19.945], [4.148, 9.002, 14.453], [3.371, 5.768, 14.468], [4.605, 2.465, 19.571], [7.956, 6.519, 23.26], [4.452, 7.767, 21.682], [0.955, 10.299, 21.868], [6.291, 4.767, 16.799], [2.704, 2.56, 23.644], [7.95, 2.52, 21.684], [9.624, 5.942, 16.399], [8.055, 7.377, 16.136], [6.208, 7.81, 23.637], [7.955, 1.268, 23.268], [4.456, 10.295, 21.881], [2.705, 3.928, 22.168], [9.68, 8.949, 20.018], [5.017, 8.555, 17.868], [4.556, 3.3, 17.715], [6.459, 8.152, 15.069], [6.205, 9.182, 22.165], [9.704, 9.184, 22.154], [4.656, 7.38, 19.558], [9.886, 4.936, 18.065], [5.569, 0.354, 16.655], [4.456, 6.514, 23.265], [2.699, 7.812, 23.635], [9.698, 2.564, 23.646], [7.951, 7.77, 21.675], [0.809, 2.405, 19.522], [2.692, 3.303, 19.834], [9.706, 5.375, 23.688], [4.455, 5.043, 21.875], [4.416, 5.456, 16.202], [9.706, 7.815, 23.625], [2.76, 4.655, 17.541], [4.452, 2.516, 21.685], [2.704, 9.181, 22.16], [6.163, 3.67, 20.095], [1.267, 0.594, 18.882], [3.009, 2.034, 15.847], [6.288, 9.114, 19.981], [7.783, 7.61, 19.478], [9.707, 0.12, 23.686], [6.206, 5.368, 23.688], [7.126, 6.499, 17.723], [3.796, 5.859, 18.762], [7.895, 2.675, 19.515], [2.701, 0.118, 23.689], [6.279, 6.5, 20.11], [7.955, 5.047, 21.872], [0.958, 7.769, 21.671], [6.202, 2.561, 23.639], [9.704, 3.932, 22.169], [9.739, 3.734, 20.008], [1.262, 5.845, 18.473], [9.527, 8.3, 15.14], [4.7, 9.267, 16.155], [1.957, 0.59, 15.991], [2.185, 7.342, 14.569], [0.843, 3.459, 17.82], [2.642, 9.9, 18.642], [7.708, 7.086, 12.998], [10.303, 9.841, 14.709], [0.046, 5.852, 14.171], [2.974, 9.817, 16.855], [8.002, 3.882, 17.892], [5.701, 10.261, 18.568], [0.094, 0.334, 16.317], [6.733, 4.006, 13.287], [4.799, 2.005, 16.203], [7.294, 5.494, 15.287], [6.019, 3.159, 15.451], [6.456, 1.374, 19.064], [10.306, 7.454, 12.685], [1.974, 4.95, 15.663]]}, "structure_after_r2SCAN": {"cell_angstrom": [10.5, 10.5, 29.0], "elements": "O Si O O O Si Si Si Si O O Si O O Si O O Si O O O Si O O O O O Si Si Si O O O O O Si O Si O Si O O O Si Si O O O Si Si O O Si O Si O O O O O O Si O O Si O O O O O O Si Hf O O Hf O Hf O Hf O O Hf O Hf O O O O O Hf Hf Hf O O Hf O O O Hf O Hf O Hf O O O O Hf Hf Hf Hf O Hf O O O Hf O O O O O Hf O Hf O O O O Hf O O O O Hf O O O O O Hf O O O Ga Ga O O Ga O Ga Nd O O Ga O Nd Ga O O O O O", "tags": "00010110100001111010110111100011010001011100000110011110100001100101011122221121112222111111222122112222111122111222211221212211111221112122221111111111111111111111", "positions_angstrom": [[9.705, 2.914, 5.386], [5.353, 4.503, 6.797], [2.316, 9.972, 5.91], [6.165, 3.673, 10.713], [0.91, 6.389, 7.726], [8.947, 7.935, 12.024], [5.526, 8.853, 10.739], [0.956, 6.766, 6.127], [2.762, 8.553, 13.803], [6.154, 0.969, 7.992], [7.594, 1.298, 5.824], [10.492, 2.656, 8.536], [0.578, 3.699, 7.441], [6.746, 8.651, 9.709], [4.879, 2.627, 11.082], [1.65, 7.445, 9.997], [2.292, 10.001, 10.164], [9.18, 1.547, 6.162], [5.248, 10.388, 10.394], [6.654, 5.392, 6.417], [1.007, 3.218, 11.674], [2.659, 8.502, 10.656], [1.204, 1.643, 8.914], [10.294, 10.504, 10.415], [5.38, 6.021, 13.287], [5.475, 2.107, 12.459], [8.484, 9.512, 11.936], [7.882, 5.614, 7.423], [3.874, 9.891, 6.447], [2.011, 6.292, 8.912], [1.907, 9.838, 14.247], [6.464, 6.17, 10.149], [5.508, 2.968, 6.28], [2.228, 5.316, 12.584], [10.183, 0.298, 5.813], [0.75, 9.684, 6.376], [4.953, 0.424, 5.744], [7.547, 7.288, 9.62], [9.308, 1.839, 7.761], [2.202, 4.28, 11.324], [10.238, 0.35, 13.228], [3.634, 3.596, 11.43], [0.666, 5.363, 5.304], [6.073, 1.426, 6.426], [3.725, 6.947, 6.609], [9.153, 5.271, 6.578], [5.13, 4.514, 8.418], [2.04, 4.935, 9.82], [9.885, 3.218, 11.421], [10.303, 4.247, 6.119], [4.221, 5.457, 6.152], [9.848, 3.418, 9.803], [1.015, 0.077, 9.357], [8.994, 1.849, 11.681], [6.319, 4.698, 9.497], [3.804, 10.355, 8.011], [9.236, 4.309, 12.427], [2.442, 7.147, 5.673], [4.506, 8.368, 6.372], [0.769, 9.697, 8.009], [0.193, 8.203, 5.91], [6.283, 7.394, 13.382], [5.907, 8.493, 12.247], [7.91, 7.113, 8.073], [4.909, 0.551, 8.961], [2.602, 8.433, 12.239], [7.689, 4.542, 8.644], [4.426, 1.963, 9.66], [3.37, 6.848, 8.206], [4.182, 8.083, 10.306], [8.852, 7.28, 10.537], [9.506, 0.284, 11.814], [1.264, 6.087, 22.918], [1.255, 2.085, 21.35], [1.264, 4.61, 21.534], [4.762, 0.833, 22.931], [8.497, 8.498, 17.479], [1.073, 7.07, 19.195], [3.013, 4.936, 23.35], [10.178, 9.667, 17.885], [9.686, 0.916, 18.811], [9.762, 6.022, 19.03], [6.511, 3.496, 21.824], [6.514, -0.315, 23.357], [1.26, 0.83, 22.93], [8.26, 9.864, 21.536], [4.364, 0.148, 18.863], [1.129, 8.277, 17.695], [3.024, 8.145, 19.602], [4.305, 8.57, 14.223], [3.488, 5.623, 14.25], [4.909, 2.058, 19.252], [8.262, 6.086, 22.921], [4.758, 7.334, 21.343], [1.262, 9.865, 21.529], [6.501, 4.428, 16.584], [3.01, 2.127, 23.305], [8.257, 2.086, 21.345], [9.804, 5.626, 16.068], [8.225, 7.075, 15.88], [6.514, 7.376, 23.298], [8.261, 0.835, 22.929], [4.763, 9.861, 21.542], [3.012, 3.494, 21.829], [9.996, 8.523, 19.696], [5.227, 8.206, 17.576], [4.932, 2.962, 17.43], [6.548, 7.926, 14.94], [6.511, 8.748, 21.826], [10.011, 8.751, 21.815], [4.943, 6.956, 19.219], [10.171, 4.548, 17.683], [5.844, 0.026, 16.34], [4.762, 6.081, 22.926], [3.005, 7.379, 23.296], [10.004, 2.13, 23.307], [8.257, 7.336, 21.336], [1.1, 2.002, 19.185], [2.994, 2.882, 19.495], [10.013, 4.941, 23.348], [4.761, 4.61, 21.535], [4.601, 5.059, 15.858], [10.012, 7.381, 23.286], [3.021, 4.224, 17.162], [4.758, 2.082, 21.345], [3.01, 8.747, 21.821], [6.474, 3.259, 19.767], [1.571, 0.179, 18.595], [3.26, 1.852, 15.752], [6.578, 8.696, 19.664], [8.074, 7.2, 19.19], [10.013, -0.314, 23.346], [6.512, 4.935, 23.349], [7.339, 6.158, 17.455], [4.109, 5.434, 18.395], [8.205, 2.289, 19.17], [3.007, -0.316, 23.349], [6.561, 6.095, 19.819], [8.261, 4.613, 21.533], [1.264, 7.335, 21.332], [6.509, 2.127, 23.3], [10.01, 3.498, 21.83], [10.04, 3.344, 19.66], [1.554, 5.443, 18.099], [9.736, 8.089, 15.038], [4.985, 8.939, 15.864], [2.176, 0.402, 15.806], [2.226, 7.17, 14.492], [1.117, 3.04, 17.471], [2.956, 9.502, 18.315], [7.872, 7.066, 12.966], [10.514, 9.608, 14.479], [0.203, 5.879, 13.916], [3.236, 9.562, 16.522], [8.279, 3.529, 17.56], [6.02, 9.863, 18.259], [0.331, 0.069, 16.113], [6.953, 3.812, 13.175], [5.099, 1.684, 15.927], [7.416, 5.239, 15.039], [6.35, 2.831, 15.214], [6.774, 0.972, 18.746], [10.409, 7.707, 12.586], [2.142, 4.673, 15.344]]}, "notes_on_the_results": {"known_limit": "Where our DFT code holds a lanthanide's 4f shell in the core, it uses pslibrary's PAW files with an added f projector. That projector was set by agreement with VASP, so a repeat in VASP isn't wholly independent. "}, "run_times": ["melt and quench of 2 cells with the learned potential PET-MAD, 64 runs (164 atoms): 2,640 to 5,559 s each on 4 vCPUs (AMD EPYC, Intel Xeon).", "r²SCAN relaxation in our DFT code, 128 runs (164 atoms): 117 to 1,167 s each on 16 vCPUs (AMD EPYC, Intel Xeon).", "HSE06 single point in our DFT code, 4 runs (164 atoms): 481 to 775 s each on 16 vCPUs (AMD EPYC, Intel Xeon)."]}